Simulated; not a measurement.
{"formula": "NbO2F", "space_group": "Imma", "property": "relaxed structure and formation energy", "method": {"name": "r²SCAN", "program": "dft", "known_error": "On oxides and halides in our tests, it missed measured formation enthalpies by 0.07 eV per atom and volumes by 1% on average. Its competing phases and elements may have used any of our builds. Put on one zero, their energies agreed within 0.13 meV per atom in nine of ten, but about one magnetic run in fifty ended in another state."}, "notes": ["A learned potential took the relaxation's first steps, and DFT finished it. No distortion of lower symmetry was looked for, except any that an order of spins or orbitals brings, so the crystal may be unstable against one.", "The hull is built from a list of measured and predicted phases of these elements, in the same method. Most of those were relaxed by a learned potential and then loosely by DFT, which in a few left the potential's cell as it was.", "In our tests the cohesive energies of 22 transition metals missed by 0.4 eV per atom on average, and a compound carries its elements' errors in proportion.", "A label such as Nb1 counts that element's sites, in the structure's order.", "The formation energy is relative to bcc Nb, O₂ molecules and F₂ molecules.", "The relaxed crystal is itself among the listed phases, one from the Materials Project.", "The gap in r²SCAN is typically 20 to 30% too narrow, by our tests."], "structure": {"cell": {"a": 7.622, "b": 16.919, "c": 5.669}, "sites": [["Nb", "4e", 0, 0.25, 0.3202], ["Nb", "8h", 0, 0.0826, 0.7709], ["O", "4a", 0, 0, 0], ["O", "4c", 0.25, 0.25, 0.25], ["O", "8g", 0.25, 0.5797, 0.25], ["O", "8h", 0, 0.1664, 0.5264], ["F", "4b", 0, 0, 0.5], ["F", "8h", 0, 0.1647, 0.0153]], "relaxed_in": "r²SCAN", "before_relaxation": {"source": "a calculated one from the Materials Project", "space_group": "Imma", "cell": {"a": 7.736, "b": 17.04, "c": 5.785}, "sites": [["Nb", "4e", 0, 0.25, 0.3168], ["Nb", "8h", 0, 0.083, 0.7693], ["O", "4a", 0, 0, 0], ["O", "4c", 0.25, 0.25, 0.25], ["O", "8g", 0.25, 0.5813, 0.25], ["O", "8h", 0, 0.1649, 0.5189], ["F", "4b", 0, 0, 0.5], ["F", "8h", 0, 0.1679, 0.005]]}}, "values": {"formation_energy_eV_per_atom": -3.02, "energy_above_hull_meV_per_atom": 78, "cohesive_energy_eV_per_atom": 6.27, "band_gap_eV": 2.53, "gap_is_direct": false, "least_direct_gap_eV": 2.54, "density_g_per_cm3": 3.92, "volume_Å3_per_atom": 15.23, "magnetic_order": "none", "dimensions_of_bonding": 3, "is_polar": false, "nearest_neighbours_Å": {"Nb–O": 1.84, "Nb–F": 1.96}, "neighbours": {"Nb1": "4 O (2 at 1.84 and 2 at 1.95 Å) and 2 F at 2.25 Å [NbO₄F₂ octahedron, uneven bonds, angles 80 to 101°]", "Nb2": "4 O (3 at 1.91 and 1 at 1.98 Å) and 2 F at 1.96 and 2.08 Å [NbO₄F₂ octahedron, angles 86 to 94°]", "O1, O2, O3 and O4": "2 Nb at 1.84 to 1.98 Å (175 to 180° apart)", "F1": "2 Nb at 2.08 Å (180° apart)", "F2": "2 Nb at 1.96 and 2.25 Å (175° apart)"}, "shortest_distances_of_other_pairs_Å": {"Nb–Nb": 3.81}, "lowest_mixture_of_other_formulas": [{"formula": "Nb3O7F", "space_group": "Cm", "share_of_atoms": 0.688, "formation_energy_eV_per_atom": -2.963, "structure_is_by_analogy": true}, {"formula": "NbOF3", "space_group": "Cmcm", "share_of_atoms": 0.312, "formation_energy_eV_per_atom": -3.263, "structure_is_from": "our own calculations"}], "energy_above_that_mixture_meV_per_atom": 37}, "measured": ["Measured on NbO2F (alloy, Pm-3m): band gap 3.1 eV (diffuse reflectance).", "Measured on NbO2F (alloy, Pm-3m): band gap 3.2 eV.", "Measured on NbO2F (cubic, Pm-3m): density 4 g/cm³ (298 K).", "Measured on NbO2F (ReO3 type, Pm-3m): optical gap 3.1 eV (diffuse reflectance)."], "notes_on_the_results": {"notes": ["Through its 4 O and 2 F, each Nb shares corners with 6 Nb (Nb–O/F–Nb 175 to 180°).", "The crystal lies 78 meV per atom above another structure of this formula, one from our own calculations in space group P3_121. That structure has a formation energy of −3.098 eV per atom and 15.0 Å³ per atom, and is listed with 12 atoms in its primitive cell. On its own mesh of k-points, that structure's gap is 3.0 eV in r²SCAN.", "No moments survive from a start with parallel spins.", "The band gap is indirect, from a point near k = (0.27, 0, 0) to Γ. At their nearest, the two edges' k-points lie 0.22 Å⁻¹ apart. The least direct gap lies at a point near k = (0.24, 0, 0). Here k is in the reciprocal axes of the conventional cell."]}, "run_times": {"relaxation_and_ground_state": ["The learned potential PET-MAD, first guess at the structure, which DFT may not use (24 atoms): 12 s on 4 vCPUs (Intel Xeon).", "r²SCAN single point (24 atoms, 24 k-points, spin-polarised): 21 s on 4 vCPUs (Intel Xeon).", "r²SCAN single point (24 atoms, 120 k-points): 20 s on 16 vCPUs (Intel Xeon).", "r²SCAN relaxation (24 atoms, 24 k-points, 6 steps): 5 s on 16 vCPUs (AMD EPYC).", "r²SCAN single point with band energies, 2 runs (24 atoms, 24 k-points): 4 s (bands at 32 k-points) and 14 s (bands at 44 k-points) on 16 vCPUs.", "Together these used 14 vCPU-minutes."]}}